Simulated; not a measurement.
{"formula": "Ba3GeO", "space_group": "Pnma", "property": "infrared spectrum", "method": {"name": "r²SCAN+rVV10, from the harmonic vibrations at Γ and the Born charges, with the response to a field in r²SCAN", "program": "dft", "known_error": "In our tests of r²SCAN on 200 measured infrared and Raman lines of 41 crystals, half of the frequencies were within 1.6% and nine in ten within 7%, soft ones worst, but no intensity was compared with a measurement."}, "notes": ["By symmetry, the optical modes are 7Ag + 5B1g + 7B2g + 5B3g, seen in Raman spectra alone; 9B1u + 7B2u + 9B3u, seen in infrared spectra alone; and 8Au, seen in neither.", "The lines are at their harmonic, transverse frequencies. Stability away from Γ wasn't calculated. Only some are described one by one, mostly the strongest. Intensities are areas, averaged over directions and for a mole of the formula as it's written. A relative one has the largest as 100, and is null where symmetry forbids the line. Brackets give the direction of the field that is absorbed. Only the main shares of the kinetic energy are given. A line with no motion named may still stretch bonds."], "caution": "Some of these results are doubtful; see the notes after them.", "values": {"infrared_active_lines": 25, "strongest_line_cm-1": 187, "its_intensity_km_per_mol": 532, "total_intensity_km_per_mol": 2823, "highest_polar_longitudinal_frequency_cm-1": 306, "lines": [{"frequency_cm-1": 32, "symmetry": "Ag", "relative_intensity": null, "raman_active": true, "kinetic_energy": "Ba 94%"}, {"frequency_cm-1": 70, "symmetry": "B3u (∥ a)", "relative_intensity": 20, "raman_active": false, "kinetic_energy": "Ba 64%, Ge 35%"}, {"frequency_cm-1": 90, "symmetry": "B2u (∥ b)", "relative_intensity": 50, "raman_active": false, "kinetic_energy": "Ge 63%, Ba 36%"}, {"frequency_cm-1": 90, "symmetry": "B3u (∥ a)", "relative_intensity": 41, "raman_active": false, "kinetic_energy": "Ge 53%, Ba 47%"}, {"frequency_cm-1": 99, "symmetry": "B1u (∥ c)", "relative_intensity": 36, "raman_active": false, "kinetic_energy": "Ge 63%, Ba 36%"}, {"frequency_cm-1": 180, "symmetry": "B2u (∥ b)", "relative_intensity": 80, "raman_active": false, "kinetic_energy": "O 97%", "motion": "stretches Ba–O"}, {"frequency_cm-1": 187, "symmetry": "B3u (∥ a)", "relative_intensity": 100, "raman_active": false, "kinetic_energy": "O 96%", "motion": "stretches Ba–O"}, {"frequency_cm-1": 188, "symmetry": "B1u (∥ c)", "relative_intensity": 94, "raman_active": false, "kinetic_energy": "O 96%", "motion": "stretches Ba–O"}, {"frequency_cm-1": 298, "symmetry": "B2u (∥ b)", "relative_intensity": 21, "raman_active": false, "kinetic_energy": "O 99%", "motion": "stretches Ba–O"}, {"frequency_cm-1": 306, "symmetry": "B3u (∥ a)", "relative_intensity": 0, "raman_active": false, "kinetic_energy": "O 98%", "motion": "stretches Ba–O"}], "all_absorbing_lines_cm-1": [43, 46, 60, 64, 70, 77, 84, 90, 90, 99, 103, 109, 112, 115, 129, 129, 180, 187, 188, 196, 284, 287, 289, 298, 306], "their_relative_intensities": [2, 0, 8, 0, 20, 0, 4, 50, 41, 36, 5, 1, 1, 6, 17, 3, 80, 100, 94, 13, 11, 11, 6, 21, 0]}, "structure": {"cell": {"a": 7.582, "b": 10.701, "c": 7.513}, "sites": [["Ba", "4c", 0.0147, 0.25, 0.0733], ["Ba", "8d", 0.2171, 0.0381, 0.7162], ["Ge", "4c", 0.4706, 0.25, 0.9903], ["O", "4a", 0, 0, 0]], "relaxed_in": "r²SCAN+rVV10", "starting_structure": "a calculated one from the Materials Project"}, "ground_state": {"method": "r²SCAN+rVV10", "program": "dft", "energy_above_hull_meV_per_atom": 0, "magnetic_order": "none"}, "notes_on_the_results": {"notes": ["The second strongest line, at 188 cm⁻¹, is 94% as strong as the strongest, so a small error could make them change places.", "The Born charges, as means over directions and each element's atoms, are 2.47 for Ba, −4.47 for Ge and −2.94 for O.", "The remaining notes are on the crystal's structure and ground state.", "In r²SCAN+rVV10, a gap as narrow as this crystal's is often half the real one, or less."]}, "run_times": {"this_property": ["r²SCAN+rVV10 finite-difference Γ-point phonons with their ground state (20 atoms, 72 k-points): 14 min on 16 vCPUs (AMD EPYC).", "r²SCAN DFPT permittivity and Born charges with their ground state (20 atoms, 72 k-points, 1,440-point k-mesh for the field's response in a reduced basis): 33 min on 16 vCPUs (AMD EPYC).", "Together these used 12 vCPU-hours."]}}